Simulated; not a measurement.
{"formula": "Y2Pd3AuSn4", "space_group": "P-4m2", "property": "Mössbauer parameters", "of": {"nucleus": "119Sn"}, "method": {"name": "r²SCAN", "program": "dft", "known_error": "In our tests its isomer shifts missed 27 measured ones by 0.12 mm/s on average, and its splittings were typically a quarter off, and too large for tin(II)."}, "notes": ["The parameters are for atoms at rest. Velocities are for the γ ray of 23.87 keV. The splitting has the sign of eQVzz, for the excited level's tabulated quadrupole moment Q of −132 mb (Stone, IAEA, INDC(NDS)-0833, 2021). A site's number counts its element's sites in the structure's order.", "The isomer shift is against CaSnO₃ or SnO₂, from the density at the nucleus by a straight line that is fitted to the measured shifts of 27 sites. How well it ranks similar crystals hasn't been tested.", "Spin–orbit coupling is left out, which can move the gradients at and beside Au and Sn. In our tests it moved some heavy elements' by next to nothing, and Bi's in Bi₂Se₃ by over half."], "values": {"sites": {"Sn1": {"isomer_shift_mm_per_s": 1.68, "quadrupole_splitting_mm_per_s": 0.81, "Vzz_1e21_V_per_m2": -9.75, "asymmetry": 0, "Vzz_axis": "along c"}, "Sn2": {"isomer_shift_mm_per_s": 1.68, "quadrupole_splitting_mm_per_s": 0.8, "Vzz_1e21_V_per_m2": -9.69, "asymmetry": 0, "Vzz_axis": "along c"}, "Sn3": {"isomer_shift_mm_per_s": 1.62, "quadrupole_splitting_mm_per_s": -0.2, "Vzz_1e21_V_per_m2": 2.2, "asymmetry": 0.78, "Vzz_axis": "at right angles to c"}}, "mean_isomer_shift_mm_per_s": 1.65}, "structure": {"cell": {"a": 4.441, "c": 11.116}, "sites": [["Y", "2g", 0, 0.5, 0.239], ["Pd", "1a", 0, 0, 0], ["Pd", "2g", 0, 0.5, 0.6333], ["Au", "1b", 0.5, 0.5, 0], ["Sn", "1c", 0.5, 0.5, 0.5], ["Sn", "1d", 0, 0, 0.5], ["Sn", "2g", 0, 0.5, 0.863]], "relaxed_in": "r²SCAN", "starting_structure": "a guess, made by putting other elements into a known structure and scaling its cell"}, "ground_state": {"method": "r²SCAN", "program": "dft", "energy_above_hull_meV_per_atom": 103, "magnetic_order": "none"}, "notes_on_the_results": {"notes": ["At Sn3, a coarser mesh of k-points changes the quadrupole splitting by 0.01 mm/s.", "By Löwdin's projections, Sn1's valence shell holds 1.35 s and 2.85 p electrons, of which the p orbital along the axis of Vzz holds 1.10 electrons, and the two across it 0.87 each on average; Sn2's valence shell holds 1.35 s and 2.85 p electrons, of which the p orbital along the axis of Vzz holds 1.10 electrons, and the two across it 0.87 each on average; Sn3's valence shell holds 1.39 s and 3.12 p electrons, of which the p orbital along the axis of Vzz holds 1.07 electrons, and the two across it 1.03 each on average. These counts move charge from anions to cations, so they compare only between sites with like neighbours, and to about 0.03 electron. In our tests such counts followed large changes of a gradient, but not always those of about 10%. In a few test crystals an s electron was worth about +3.6 mm/s of shift, and a p electron −0.4."]}, "run_times": {"this_property": ["r²SCAN single point with electric field gradients (10 atoms, 1,690 k-points): 39 s on 16 vCPUs (Intel Xeon).", "r²SCAN single point with electric field gradients (10 atoms, 784 k-points): 51 s on 4 vCPUs (AMD EPYC).", "r²SCAN single point (10 atoms, 384 k-points): 37 s on 4 vCPUs (AMD EPYC).", "Together these used 16 vCPU-minutes."]}}